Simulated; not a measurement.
{"formula": "ZnN2F2", "space_group": "P-3m1", "property": "effective masses", "method": {"name": "r²SCAN+rVV10 without spin–orbit coupling or phonons, as the bare bands' conductivity masses, averaged over each edge's carriers at 300 K", "program": "The DFT code and BoltzTraP2 26.3.1", "known_error": "We have no test on bands as narrow as its holes', whose masses depend strongly on the functional, and whose real carriers often hop as small polarons, while in our tests the electrons' masses of 12 semiconductors were 8% off HSE06's."}, "notes": ["A carrier's mass is the harmonic mean over directions.", "The distance to the next band is the least at one k-point, among the states within 0.1 eV of the edge.", "Values are capped at 50 mₑ. A heavier mass is only rough, and the interpolation's noise can make it far too light.", "The remaining notes are on the crystal's structure and ground state.", "The gap in r²SCAN+rVV10 is typically 20 to 30% too narrow, by our tests."], "structure": {"cell": {"a": 3.159, "c": 7.86}, "sites": [["Zn", "1a", 0, 0, 0], ["N", "2c", 0, 0, 0.4305], ["F", "2d", "1/3", "2/3", 0.1193]], "relaxed_in": "r²SCAN+rVV10", "starting_structure": "a calculated one from the Alexandria database"}, "values": {"electron_mass_mₑ": 0.8, "electron_masses_by_direction_mₑ": {"in the ab plane": 0.59, "along c": 2.8}, "electron_density_of_states_mass_mₑ": 0.95, "effective_density_of_conduction_states_at_300_K_per_cm3": 2.3e+19, "conduction_bottom_at": "A", "distance_to_the_next_conduction_band_eV": 2.35, "hole_mass_mₑ": 6.2, "hole_masses_by_direction_mₑ": {"in the ab plane": 4.2, "along c": "over 50"}, "hole_density_of_states_mass_mₑ": 16, "effective_density_of_valence_states_at_300_K_per_cm3": 1.6e+21, "valence_top_at": "A", "distance_to_the_next_valence_band_eV": 0.0}, "ground_state": {"method": "r²SCAN+rVV10", "program": "dft", "energy_above_hull_meV_per_atom": 75, "magnetic_order": "none"}, "notes_on_the_results": {"notes": ["Holes, whose edge lies at A: 4.15 mₑ in the ab plane and 5400 along c, with a harmonic mean of 6.22. Their density-of-states mass, with all bands and valleys, is 15.7 mₑ. Two bands meet at the edge, to within 5 meV.", "The remaining notes are on the crystal's structure and ground state.", "The crystal's relaxation began in space group C2/m with 5 atoms in the primitive cell, and ended within 0.03 Å of the higher symmetry of space group P-3m1."]}, "run_times": {"this_property": ["r²SCAN+rVV10 single point with band energies, 5 runs (5 atoms, 120 k-points): from 7 s to 11 s (both of those: bands at 320 k-points) on 4 vCPUs, summing to 48 s.", "BoltzTraP2, band interpolation and Boltzmann transport (5 atoms, 3 bands, 726 irreducible k-points): 20 s on 4 vCPUs (AMD EPYC).", "Together these used 4.5 vCPU-minutes."]}}